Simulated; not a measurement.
{"step": "Si2H6* → 2 SiH3*", "face": "C54-TiSi₂(111)", "about": "Part of a network of reactions for the thermal atomic layer deposition of TiSi2 on itself. The slab was cut from the crystal at rev-vdW-DF2's lattice (a = 4.805, b = 8.267, c = 8.541 Å), and is 6.9 Å thick, with its lowest 42% of atoms held and Si outermost. In rev-vdW-DF2 it had the lowest surface energy of 26 endings of 9 low-index faces that aren't polar, each in its smallest cell, at chemical potentials midway between those of the film's equilibria with its two neighbouring solids. In rev-vdW-DF2's tests of this slab with Cl, CO and an adatom, a finer k-mesh than the energies' moved an energy of adsorption by up to 0.01 eV (1.1%), a wider cell (where the site was the same) by 0.006 eV (0.5%), and more held layers by 0.04 eV (3.5%), where the percentages are of those energies' mean size. The film is taken to be this form of the crystal, though it may grow in another, or be amorphous.", "method": "Plane-wave PAW DFT in our DFT code. rev-vdW-DF2 made the structures and vibrations, from starts that learned potentials proposed, and r²SCAN+rVV10, optB88-vdW and RPBE are single points on those structures. optB88-vdW is close kin to rev-vdW-DF2, so their agreement shows little, and RPBE has no dispersion, so it binds large fragments too weakly. A star marks what is adsorbed. Each fragment is alone in its cell on a clean face, where a film that grows is crowded and rough. Energies are electronic, with no zero-point energy unless they say so. The slab is Ti24Si48, with its lowest 30 atoms held, in a cell of 1.36 nm² by 22.5 Å, with a dipole correction. Its k-mesh is 2×2 shifted for structures and 3×3 for energies, which are extrapolated from a Gaussian smearing of 0.2 eV. Each energy had a search for lower electronic states. rev-vdW-DF2's also tested for a magnet, and the other methods have spin only where it found one. Wavenumbers are with the slab held still, so by the reduced mass the stretch of a bond to one of its atoms is too low, by up to about half where that atom is much the lighter. Reactants and products are each at their lowest found, and apart, from runs that aren't among those timed here. For a metal complex that any cycle doses, a whole silane, H2, O2, O3 and N2O, that is only among the forms in which it lands from the gas. Free molecules and solids were relaxed in rev-vdW-DF2 too, in cells and meshes of their own, and each method has one cutoff for them and the slab. Atoms count as bonded within 1.22 times the sum of their covalent radii plus 0.1 Å, and hollows of different stacking aren't told apart.", "search": "The learned potential PET-MAD began 18 scans and 40 guesses with the bonds half made, and refined the lowest, which it also tried at 24 other places. Another learned potential climbed from 32 copies of the lowest tops. DFT tried 2 of the lowest paths, and a lower one may exist. Moves between sites and conformers are taken to be faster than the step. One calculator jumped between all these structures, which is the likely cause of any warning on its trajectory's energy.", "known_errors": ["Against 15 barriers of small molecules on Ru, Rh, Ir and NiAl, derived from measurements (three are those of functionals that match molecular beams, one of them RPBE), the mean absolute error was 0.41 eV (46% of the mean size) in rev-vdW-DF2, 0.50 (55%) in r²SCAN+rVV10, 0.35 (39%) in optB88-vdW and 0.16 (18%) in RPBE. On average rev-vdW-DF2 put the 7 from the gas 0.56 eV (77%) too low, the 5 splittings on the surface 0.29 eV (31%) too low and the 3 recombinations 0.28 eV (22%) too high. In rev-vdW-DF2, 29 differences between them of over 0.2 eV (0.87 on average) were 58% off, and 86% had the right sign. So rev-vdW-DF2 missed our pass mark (0.2 eV and 25%, with differences under 50% off and 85% right in sign). RPBE met it. Trends between faces are barely tested. No measured case had a halogen, a precursor or a large ligand, or was on Mo or a silicide.", "A random 162 steps were searched again on PET-MAD alone, about three times as hard and from another seed. In rev-vdW-DF2 its top was over 0.1 eV lower (about 14% of a typical barrier) in 24, and that much higher in 11. Only 10 of the lower ones were converged saddles that lead to the products, and those were at most 0.5 eV lower.", "As a test of the program alone, VASP made r²SCAN+rVV10 single points on the same structures for 1099 steps of smaller fragments without spin. Its barriers differed from our DFT code's by a mean 0.004 eV (0.6% of their mean size), and by at most 0.03."], "outcome": "On the lowest proposed path DFT found no saddle, and its start relaxed straight to the products. The top is no stationary point: DFT relaxed it with its reacting coordinates held where PET-MAD's path was highest, and with springs on any other bond within the adsorbate that was about to part.", "top_above_the_reactants_eV": {"rev-vdW-DF2": 0.25, "r²SCAN+rVV10": 0.32, "optB88-vdW": 0.38, "RPBE": 0.58, "range": "0.33 eV, 86% of their mean size (0.13 eV without RPBE)"}, "top_above_the_free_molecule_eV": {"rev-vdW-DF2": -0.33, "r²SCAN+rVV10": -0.29, "optB88-vdW": -0.14, "RPBE": 0.79, "range": "1.12 eV, 289% of their mean size (0.19 eV without RPBE)", "signs": "differ, but only by RPBE's"}, "reaction_energy_eV": {"rev-vdW-DF2": -0.34, "r²SCAN+rVV10": -0.37, "optB88-vdW": -0.3, "RPBE": -0.29, "range": "0.08 eV, 25% of their mean size (0.07 eV without RPBE)", "signs": "agree"}, "rates": {"about": "By transition-state theory, at kT/h over the highest in free energy of the top and the two sides, with no tunnelling, diffusion or count of equivalent paths. Where two fragments meet, a constant is per site, and is to be multiplied by both coverages. The adsorbate's atoms vibrate harmonically on a rigid slab, with imaginary modes and those under 50 cm⁻¹ raised to that, which understates the entropy of what is loosely bound.", "°C": [200, 300, 400], "forward": {"rev-vdW-DF2_zero_point_change_to_the_top_eV": 0.02, "rev-vdW-DF2_prefactor_over_the_top_at_300_°C_per_s": "1.5e+11", "log10_rate_constant_per_s": {"rev-vdW-DF2": [8.4, 8.9, 9.2], "r²SCAN+rVV10": [7.7, 8.2, 8.6], "optB88-vdW": [7.0, 7.7, 8.2], "RPBE": [4.9, 6.0, 6.7], "range": [3.5, 2.9, 2.5], "range_without_RPBE": [1.4, 1.2, 1.0]}}, "backward": {"rev-vdW-DF2_zero_point_change_to_the_top_eV": -0.02, "rev-vdW-DF2_prefactor_over_the_top_at_300_°C_per_s": "7.8e+11", "log10_rate_constant_per_s": {"rev-vdW-DF2": [5.9, 7.0, 7.7], "r²SCAN+rVV10": [4.8, 6.0, 6.9], "optB88-vdW": [4.9, 6.1, 7.0], "RPBE": [2.9, 4.5, 5.6], "range": [3.0, 2.5, 2.1], "range_without_RPBE": [1.1, 1.0, 0.8]}}, "from_the_gas": {"about": "Of an ideal gas that is trapped at every collision, and then either leaves or takes this step, on 15 sites a nm².", "collisions_per_site_and_s_at_10_Pa": [10000.0, 9300.0, 8600.0], "log10_chance_per_collision": {"rev-vdW-DF2": [-1.7, -2.2, -2.6], "r²SCAN+rVV10": [-2.2, -2.6, -2.9], "optB88-vdW": [-3.7, -3.9, -4.0], "RPBE": [-13.6, -12.1, -11.0], "range": [11.9, 9.9, 8.4], "range_without_RPBE": [2.0, 1.7, 1.4]}}}, "in_rev-vdW-DF2": {"apart": {"Si2H6*": "Si to 1 Si and 1 Ti; H to 1 Si and 1 Ti", "SiH3*": "Si to 1 Si and 1 Ti; H to 1 Ti"}, "along_the_path": {"top": {"eV_against_the_top_on_the_structures_mesh": 0.0, "parting_Si1–Si5_Å": 3.35, "bonded": "Si to 2 Si and 2 Ti; H to 1 Ti (×2); Si to 1 Si"}, "after": {"eV_against_the_top_on_the_structures_mesh": -0.1, "parting_Si1–Si5_Å": 3.27, "bonded": "Si to 2 Si and 2 Ti; H to 1 Ti (×3); Si to 1 Si and 1 Ti"}}, "at_the_top": {"bonds_to_the_slab_Å": {"Si1–Si(s)": [2.35, 2.68], "Si1–Ti(s)": [2.46, 2.74], "H2–Ti(s)": [1.88], "H3–Ti(s)": [1.86], "Si5–Si(s)": [2.42]}, "own_bonds_Å": {"Si1–H2": 1.63, "Si1–H3": 1.71, "Si1–H4": 1.49, "Si5–H6": 1.49, "Si5–H7": 1.5, "Si5–H8": 1.5}, "bader_charge_e": -0.51, "bader_charges_e": {"Si1": 1.32, "H2": -0.62, "H3": -0.53, "H4": -0.6, "Si5": 1.88, "H6": -0.65, "H7": -0.64, "H8": -0.66}, "work_function_eV": {"clean": 4.68, "with_it": 4.55}, "d_band_centre_of_the_bonded_atoms_when_clean_eV": 1.08, "largest_move_of_a_slab_atom_Å": 0.46, "wavenumbers_cm-1": "50 110 184 205 230 242 321 395 473 509 564 592 653 820 880 905 1050 1241 1367 1422 2103 2112 2135 2166", "structure_Å": "Si1 0.00 0.00 0.79; H2 -1.47 0.51 0.31; H3 1.70 -0.02 0.91; H4 -0.29 0.12 2.25; Si5 0.41 3.18 1.78; H6 1.31 4.36 1.89; H7 0.86 2.16 2.78; H8 -0.98 3.59 2.19; Ti(s) -1.24 0.65 -1.56; Ti(s) 1.74 -0.14 -0.94; Si(s) 0.64 2.28 -0.46; Si(s) 0.14 -2.23 0.05"}}, "notes": ["Another path has a saddle in rev-vdW-DF2, at +0.58 eV from this top.", "In RPBE the reactant lies above the free molecule at this structure, so that method's rates here mean little."], "run_times": ["a search for a fragment's poses with the learned potential PET-MAD (80 atoms): 400 s on 16 vCPUs (AMD EPYC).", "a search for a step's saddles with the learned potential PET-MAD (80 atoms): 1,278 s on 16 vCPUs (AMD EPYC).", "rev-vdW-DF2 search for a saddle and its ends in our DFT code, with the learned potential PET-MAD choosing the steps, 2 runs (80 atoms): 120 to 531 s each on 16 vCPUs (AMD EPYC).", "rev-vdW-DF2 relaxation of a slab in our DFT code (72 atoms): 25 s on 16 vCPUs (AMD EPYC).", "rev-vdW-DF2 single point on a slab in our DFT code, with a search for lower electronic states, 3 runs (72 to 80 atoms): 15 to 282 s each on 16 vCPUs (AMD EPYC).", "r²SCAN+rVV10 single point on a slab in our DFT code, with a search for lower electronic states, 2 runs (72 to 80 atoms): 68 to 151 s each on 16 vCPUs (AMD EPYC).", "optB88-vdW single point on a slab in our DFT code, with a search for lower electronic states, 2 runs (72 to 80 atoms): 23 to 41 s each on 16 vCPUs (AMD EPYC).", "RPBE single point on a slab in our DFT code, with a search for lower electronic states, 2 runs (72 to 80 atoms): 31 to 34 s each on 16 vCPUs (AMD EPYC).", "searches for saddles and their ends with a learned potential, and not DFT (80 atoms): 11 s on one shared H100.", "rev-vdW-DF2 force constants of an adsorbate by finite differences in our DFT code, 2 runs (80 atoms): 281 to 293 s each on 16 vCPUs (AMD EPYC)."]}